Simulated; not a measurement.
{"reaction": "RuCpEt(CO)2 + NH3 → RuEt(NH2)(CO)2 + CpH", "what": "Exchange of Cp in dicarbonyl(cyclopentadienyl)(ethyl)ruthenium with NH3, in the gas", "ligands": {"Cp": "cyclopentadienyl", "Et": "ethyl", "CO": "carbonyl", "NH2": "amido"}, "about": "Each species is calculated as one uncharged molecule in vacuum, in its lowest form found, whatever its form in a real solid, liquid or vapour. Molecules are chosen to fill series, and some have never been made.", "series": ["Exchange of Cp in RuCpEt(CO)2 with a co-reactant, in the gas"], "method": {"program": "The DFT code, in Gaussian basis sets, with all electrons and scalar relativity (X2C).", "structures": "Shapes, conformers and spins were searched with the learned potential OrbMol-v2. The lowest few of each spin were then relaxed in PBE0-D3(BJ), which also gave the harmonic vibrations. That used x2c-TZVPPall on C and H, and the energies' basis on other atoms.", "energies": "Single points on those structures, each with a search for lower electronic states, in x2c-TZVPPall (quadruple zeta from K on) with added diffuse functions, and with no counterpoise correction. Open shells are unrestricted, and so is a singlet where that lowers it. Each species has the spin that is lowest in ωB97M-V, which is the main method. ωB97M(2) is a double hybrid. Its second-order term can fail badly for a partly filled d shell, above all in the first row.", "CCSD(T)": "On restricted Hartree–Fock orbitals, in x2c-TZVPPall, plus MP2's change on going to x2c-QZVPPall with added diffuse functions. Hf to Hg instead have cc-pwCVTZ-PP and cc-pwCVQZ-PP, with core potentials. The valence is correlated, with any shells just under it, and the rest is frozen. It isn't extrapolated to a complete basis.", "thermal_terms": "An ideal gas at 1 bar, of rigid rotors with PBE0-D3(BJ)'s unscaled harmonic vibrations. The entropy of modes under about 100 cm⁻¹ is damped by Grimme's formula. Only one conformer counts, so entropies and free energies of floppy molecules are rough. All the methods share these terms, and the spin–orbit shift.", "charges_and_bond_orders": "Intrinsic charges and spin populations come from the DFT code's own form of intrinsic atomic orbitals, and bond orders are Wiberg–Mayer indices in similar orbitals.", "spin_orbit_coupling": "Its shift is that of self-consistent two-component PBE0, in a triple-zeta basis with spin–orbit core potentials on heavy atoms. A light degenerate radical has its first-order lowering instead, and a free F, Cl or Br atom has its hydride's shift plus that lowering (an atom's from the DFT code's built-in PBE atom)."}, "check_against_measurements": "This reaction counts as unchecked, as the check had too few cases like it. On 30 measured exchange enthalpies (nearly all the mean, per ligand, of replacing all of a centre's halides, methyls or hydrides with HF or water), ωB97M-V is off by a mean of 5 kJ/mol (11%), and passes the marks that were set beforehand.", "check_of_the_search": "Of 139 random reactions that were searched again, with 2.5 times the effort and other random starts, 0 of 263 species and 2 of 32 saddles came out over 4 kJ/mol lower. The largest fall in a barrier was 41 kJ/mol (13%). The reaction enthalpies moved by a mean of 0.1 kJ/mol (0.04%). That leaves out 1 whose repeat hadn't ended.", "products_less_reactants": {"enthalpy_at_298_K_kJ_per_mol": {"ωB97M-V": 215.5, "PBE0-D3(BJ)": 196.4, "r²SCAN-D4": 181.6, "ωB97M(2)": 230.1, "CCSD(T)": 210.8}, "agreement": "The 5 values agree on its sign. They span 49 kJ/mol, or 23% of ωB97M-V's.", "its_parts_kJ_per_mol": {"ωB97M-V electronic energy": 220.9, "spin–orbit shift": -0.1, "PBE0-D3(BJ) zero-point energy": -3.0, "heating to 298 K": -2.2}, "PBE0-D3(BJ)_entropy_at_298_K_J_per_mol_K": 34, "ωB97M-V_Gibbs_energy_at_1_bar_kJ_per_mol": {"298 K": 205, "500 K": 198, "700 K": 190}, "D3(BJ)_dispersion's_part_of_PBE0's_value_kJ_per_mol": 9.1}, "barrier": {"path": "One step, in the reactant's spin, in which one molecule of the co-reactant binds to the centre, and passes a hydrogen to the leaving ligand's donor atom. No other mechanism was searched, and one may be faster. Any complex of the two reactants isn't calculated here. Where a Lewis acid meets a base such as NH3 or H2O, the barrier from their complex can be higher by 100 kJ/mol or more.", "search": "It's the lowest found in 24 tries with the learned potential OrbMol-v2, refined in ωB97M-V. Only the potential's own saddle, which lies close by, was followed downhill to both sides.", "check_against_measurements": "This kind of step is unchecked, as the check had no such case. A check on 9 measured activation energies (of β-hydride elimination from alkyls of B, Al and Ga, and of the decay of SiH4, Si2H6 and GeH4) missed its marks, as only 5 gave a saddle in PBE0. With ωB97M-V added for such saddles, 9 of the same cases give one, and ωB97M-V is off by a mean of 10 kJ/mol (6.3%), and most on Si2H6, whose saddle lies under its products. Its changes between like molecules are 83% off, and too few are clear for a verdict.", "notes": ["PBE0-D3(BJ) gave no saddle here that could be followed down to both sides, so for this barrier the structures and vibrations of the saddle and the reactants are ωB97M-V's.", "In enthalpy the saddle lies below the separate products, so parting those takes more than this barrier."], "from_the_separate_reactants_to_the_saddle_without_tunnelling": {"enthalpy_at_298_K_kJ_per_mol": {"ωB97M-V": 176.7, "PBE0-D3(BJ)": 149.4, "r²SCAN-D4": 134.9, "ωB97M(2)": 179.8, "CCSD(T)": 171.3}, "agreement": "The 5 values agree on its sign. They span 45 kJ/mol, or 25% of ωB97M-V's.", "its_parts_kJ_per_mol": {"ωB97M-V electronic energy": 185.1, "spin–orbit shift": -0.1, "ωB97M-V zero-point energy": -4.4, "heating to 298 K": -3.8}, "ωB97M-V_entropy_at_298_K_J_per_mol_K": -150, "ωB97M-V_Gibbs_energy_at_1_bar_kJ_per_mol": {"298 K": 221, "500 K": 253, "700 K": 284}, "D3(BJ)_dispersion's_part_of_PBE0's_value_kJ_per_mol": -19.9}, "saddle_in_ωB97M-V_with_PBE0's_charges_and_orders": {"imaginary_wavenumber_cm⁻¹": 662, "breaking": [{"bond": "N–H", "length_Å": 1.567, "order": 0.27}, {"bond": "Ru–C", "length_Å": 3.178, "order": 0.0}], "forming": [{"bond": "C–H", "length_Å": 1.214, "order": 0.59}, {"bond": "Ru–N", "length_Å": 2.104, "order": 0.47}], "moving_hydrogen's_intrinsic_charge_e": 0.24, "centre's_intrinsic_charge_e": 0.64, "atoms_Å": "Ru 0.000 0.000 0.000; C 2.079 1.890 1.485; C 2.584 0.567 1.859; C 1.560 -0.219 2.285; C 0.341 0.586 2.306; C 0.653 1.835 1.825; H 2.646 2.784 1.725; H 3.607 0.247 1.731; H 1.625 -1.252 2.589; H -0.586 0.307 2.783; H -0.030 2.669 1.765; C -1.697 2.215 -1.274; C -1.806 0.989 -0.382; H -2.678 2.682 -1.396; H -1.328 1.964 -2.269; H -1.034 2.972 -0.851; H -2.552 0.308 -0.793; H -2.165 1.282 0.609; C -0.208 -0.845 -1.628; O -0.370 -1.336 -2.646; C -1.071 -1.303 0.857; O -1.740 -2.098 1.328; N 1.308 1.299 -1.014; H 2.043 1.807 0.274; H 1.812 0.883 -1.790; H 0.879 2.134 -1.395"}}, "rates": {"method": "Transition-state theory for this one path, with no tunnelling or recrossing, for a free precursor molecule in 100 Pa of the co-reactant. It's capped where the step or its reverse would outrun the collisions of hard spheres 5 Å across. Where the two bind by over about 90 kJ/mol, most of the precursor can be held as their complex, and reacts more slowly than this. It's the forward rate alone, in the high-pressure limit, so a small molecule at a reactor's pressure can be far slower, and a surface far faster. The rates aren't checked against measurements, and an error of 10 kJ/mol changes one 8-fold at 300 °C. The methods share their entropies, whose error can be tenfold too, and isn't in the spread.", "200 °C": {"log10_of_the_rate_per_s": {"ωB97M-V": -17.5, "PBE0-D3(BJ)": -14.4, "r²SCAN-D4": -12.8, "ωB97M(2)": -17.8, "CCSD(T)": -16.9}, "spread_across_methods_in_powers_of_ten": 5.0, "in_ωB97M-V": {"set_by": "the saddle", "ΔH_kJ_per_mol": 177, "log10_of_the_prefactor_of_exp(−ΔH/RT)_per_s": 2.1}}, "300 °C": {"log10_of_the_rate_per_s": {"ωB97M-V": -14.0, "PBE0-D3(BJ)": -11.5, "r²SCAN-D4": -10.2, "ωB97M(2)": -14.3, "CCSD(T)": -13.5}, "spread_across_methods_in_powers_of_ten": 4.1, "in_ωB97M-V": {"set_by": "the saddle", "ΔH_kJ_per_mol": 178, "log10_of_the_prefactor_of_exp(−ΔH/RT)_per_s": 2.2}}, "400 °C": {"log10_of_the_rate_per_s": {"ωB97M-V": -11.6, "PBE0-D3(BJ)": -9.5, "r²SCAN-D4": -8.3, "ωB97M(2)": -11.8, "CCSD(T)": -11.2}, "spread_across_methods_in_powers_of_ten": 3.5, "in_ωB97M-V": {"set_by": "the saddle", "ΔH_kJ_per_mol": 179, "log10_of_the_prefactor_of_exp(−ΔH/RT)_per_s": 2.3}}}, "species": [{"species": "RuCpEt(CO)2", "name": "dicarbonyl(cyclopentadienyl)(ethyl)ruthenium", "formula": "C9H10O2Ru", "spin": "singlet", "spins_tried": ["singlet", "triplet", "quintet"], "starts_relaxed": {"by the learned potential": 46, "by DFT, until clearly higher": 8}, "in_PBE0-D3(BJ)": {"bonds_to_the_centre": [{"ligand": "Cp", "count": 1, "binds": "by 5 of its 5 possible donor atoms", "distances_Å": {"Ru–C": [2.265, 2.267, 2.27, 2.273, 2.274]}, "sum_of_those_bonds'_orders": 1.09, "ligand's_intrinsic_charge_e": -0.31}, {"ligand": "Et", "count": 1, "distances_Å": {"Ru–C": 2.145}, "bond_order": 0.7, "relaxed_force_constant_N_per_m": 186, "ligand's_intrinsic_charge_e": -0.2}, {"ligand": "CO", "count": 2, "distances_Å": {"Ru–C": 1.85}, "bond_order": 1.09, "relaxed_force_constant_N_per_m": 352, "ligand's_intrinsic_charge_e": -0.07}], "angles_degrees": {"C–Ru–C": [87, 90], "C–Ru–Cp": [120, 130]}, "centre's_charge_e": {"intrinsic": 0.64, "Bader": 0.78}, "dipole_moment_D": 3.17, "highest_filled_level_eV": -6.56, "orbital_gap_eV": 5.87, "zero_point_energy_kJ_per_mol": 440.9, "entropy_at_298_K_J_per_mol_K": 464, "strongest_harmonic_infrared_bands_[cm⁻¹,km/mol]": [[601, 57], [824, 68], [2063, 937], [2117, 788], [3019, 50]], "atoms_Å": "Ru 0.000 0.000 0.000; C 1.289 1.782 0.540; C 2.094 0.604 0.635; C 1.554 -0.217 1.645; C 0.407 0.445 2.186; C 0.264 1.679 1.510; H 1.455 2.615 -0.124; H 2.965 0.384 0.038; H 1.936 -1.176 1.956; H -0.217 0.083 2.987; H -0.519 2.401 1.679; C -1.895 2.151 -1.152; C -1.936 0.813 -0.439; H -2.905 2.552 -1.292; H -1.441 2.069 -2.142; H -1.324 2.900 -0.599; H -2.527 0.107 -1.023; H -2.433 0.908 0.530; C 0.215 -0.192 -1.828; O 0.358 -0.303 -2.958; C -0.833 -1.652 0.067; O -1.346 -2.674 0.124"}}, {"species": "NH3", "name": "ammonia", "formula": "H3N", "smiles": "N", "spin": "singlet"}, {"species": "RuEt(NH2)(CO)2", "name": "amidodicarbonyl(ethyl)ruthenium", "formula": "C4H7NO2Ru", "spin": "singlet", "spins_tried": ["singlet", "triplet", "quintet"], "starts_relaxed": {"by the learned potential": 46, "by DFT, until clearly higher": 6}, "in_PBE0-D3(BJ)": {"bonds_to_the_centre": [{"ligand": "Et", "count": 1, "distances_Å": {"Ru–C": 2.07}, "bond_order": 0.91, "relaxed_force_constant_N_per_m": 214, "ligand's_intrinsic_charge_e": -0.06}, {"ligand": "NH2", "count": 1, "distances_Å": {"Ru–N": 1.931}, "bond_order": 0.73, "relaxed_force_constant_N_per_m": 327, "ligand's_intrinsic_charge_e": -0.41}, {"ligand": "CO", "count": 2, "distances_Å": {"Ru–C": 1.842}, "bond_order": 1.14, "relaxed_force_constant_N_per_m": 270, "ligand's_intrinsic_charge_e": -0.09}], "angles_degrees": {"C–Ru–C": [85, 92], "C–Ru–N": [89, 138]}, "centre's_charge_e": {"intrinsic": 0.65, "Bader": 0.91}, "dipole_moment_D": 2.11, "highest_filled_level_eV": -7.22, "orbital_gap_eV": 5.05, "zero_point_energy_kJ_per_mol": 284.8, "entropy_at_298_K_J_per_mol_K": 417, "strongest_harmonic_infrared_bands_[cm⁻¹,km/mol]": [[612, 40], [638, 60], [1208, 102], [2046, 1087], [2112, 589]], "atoms_Å": "Ru 0.000 0.000 0.000; C 0.532 -2.137 2.173; C 0.422 -1.906 0.689; H 0.759 -3.190 2.375; H 1.330 -1.543 2.622; H -0.396 -1.901 2.696; H -0.380 -2.509 0.254; H 1.357 -2.152 0.179; N 0.059 -0.677 -1.807; H -0.096 -0.107 -2.630; H 0.241 -1.627 -2.101; C -1.265 0.274 1.310; O -2.103 0.417 2.079; C 1.160 0.773 1.204; O 1.935 1.248 1.903"}}, {"species": "CpH", "name": "cyclopentadiene", "formula": "C5H6", "smiles": "C1=CCC=C1", "spin": "singlet"}], "run_times": ["search over shapes, conformers and spins, with the learned potential OrbMol-v2, 4 runs (4 to 22 atoms): 11 to 168 s each on 4 vCPUs (AMD EPYC, Intel Xeon).", "PBE0-D3(BJ) relaxations and vibrations, in the DFT code (22 atoms): 647 s on 16 vCPUs (AMD EPYC).", "single points in four functionals, with PBE0's charges and bond orders, in the DFT code, 3 runs (22 to 26 atoms): 121 to 169 s each on 16 vCPUs (AMD EPYC).", "PBE0-D3(BJ) relaxations and vibrations, in the DFT code, 2 runs (4 to 11 atoms): 7 to 23 s each on 4 vCPUs (AMD EPYC).", "single points in four functionals, with PBE0's charges and bond orders, in the DFT code, 3 runs (4 to 11 atoms): 7 to 40 s each on 4 vCPUs (AMD EPYC).", "PBE0-D3(BJ) relaxations and vibrations, in the DFT code (15 atoms): 342 s on 8 vCPUs (AMD EPYC).", "single points in four functionals, with PBE0's charges and bond orders, in the DFT code (15 atoms): 102 s on 8 vCPUs (AMD EPYC).", "PBE0 single points without and with spin–orbit coupling, in the DFT code, 3 runs (22 to 26 atoms): 17 to 22 s each on 8 vCPUs (AMD EPYC).", "CCSD(T) in a triple-zeta basis, and MP2 in a quadruple-zeta one, in the DFT code, 2 runs (22 to 26 atoms): 37 to 59 s each on one H200.", "PBE0 single points without and with spin–orbit coupling, in the DFT code, 4 runs (4 to 15 atoms): 3 to 15 s each on 4 vCPUs (AMD EPYC).", "CCSD(T) in a triple-zeta basis, and MP2 in a quadruple-zeta one, in the DFT code, 2 runs (4 atoms): 3 to 4 s each on 4 vCPUs (AMD EPYC).", "CCSD(T) in a triple-zeta basis, and MP2 in a quadruple-zeta one, in the DFT code (15 atoms): 361 s on 16 vCPUs (AMD EPYC).", "CCSD(T) in a triple-zeta basis, and MP2 in a quadruple-zeta one, in the DFT code (11 atoms): 24 s on 8 vCPUs (AMD EPYC).", "search for the saddle point, with the learned potential OrbMol-v2 (26 atoms): 397 s on 4 vCPUs (Intel Xeon).", "PBE0-D3(BJ) saddle search and vibrations, in the DFT code (26 atoms): 175 s on 16 vCPUs (AMD EPYC).", "ωB97M-V saddle search, relaxations and vibrations, in the DFT code (26 atoms): 684 s on 16 vCPUs (AMD EPYC).", "CCSD(T) in a triple-zeta basis, and MP2 in a quadruple-zeta one, in the DFT code (22 atoms): 37 s on one H100."]}